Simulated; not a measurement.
{"formula": "C8H13F2N3O3S", "space_group": "P2_1", "property": "Bader charges", "method": {"name": "r²SCAN+rVV10, with Bader's analysis of the density", "program": "our DFT code", "known_error": "In our tests on over 100 crystals, our DFT code's and VASP's mean charges of an element differed by 0.01 e in the median, and by about 0.3 e at most, in perchlorates, where our DFT code's match a calculation with all the electrons."}, "notes": ["Sites are numbered by element in the order of the structure's list, and are given only where an element's atoms differ by 0.05 e or more.", "A Bader charge is not an oxidation state: in a salt it's usually smaller, and in an alloy it also counts how the atoms share the space.", "Our own script averages the atoms' charges, and gives any maximum of the density on a bond between two like atoms of a non-metal or metalloid to those atoms.", "The remaining notes are on the crystal's structure and ground state.", "In a crystal of molecules, the gap in r²SCAN+rVV10 was typically 35 to 45% narrower than by G₀W₀ in our tests."], "structure": {"cell": {"a": 5.265, "b": 11.868, "c": 8.57, "beta": 105.31}, "sites": [["C", "2a", 0.0128, 0, 0.1569], ["C", "2a", 0.0236, 0.2348, 0.1755], ["C", "2a", 0.0705, 0.7792, 0.4895], ["C", "2a", 0.1249, 0.5566, 0.7547], ["C", "2a", 0.1638, 0.0632, 0.074], ["C", "2a", 0.2621, 0.7345, 0.6423], ["C", "2a", 0.3737, 0.6353, 0.4291], ["C", "2a", 0.4507, 0.5152, 0.4066], ["H", "2a", 0.0069, 0.9091, 0.1492], ["H", "2a", 0.1165, 0.3056, 0.4918], ["H", "2a", 0.1612, 0.849, 0.4411], ["H", "2a", 0.2503, 0.5134, 0.6927], ["H", "2a", 0.2776, 0.2256, 0.0289], ["H", "2a", 0.2707, 0.4395, 0.2051], ["H", "2a", 0.3218, 0.9322, 0.9797], ["H", "2a", 0.3387, 0.4561, 0.4603], ["H", "2a", 0.3653, 0.8026, 0.7192], ["H", "2a", 0.3401, 0.0062, 0.5312], ["H", "2a", 0.4086, 0.0625, 0.923], ["H", "2a", 0.4774, 0.6934, 0.3686], ["H", "2a", 0.4772, 0.3218, 0.8294], ["O", "2a", 0.0333, 0.3379, 0.1885], ["O", "2a", 0.4122, 0.4947, 0.2393], ["O", "2a", 0.4432, 0.663, 0.5993], ["N", "2a", 0.1194, 0.6707, 0.7437], ["N", "2a", 0.1545, 0.1773, 0.0827], ["N", "2a", 0.3118, 0.0174, 0.9897], ["S", "2a", 0.0231, 0.6614, 0.3518], ["F", "2a", 0.4685, 0.3575, 0.7179], ["F", "2a", 0.4986, 0.2827, 0.9711]], "relaxed_in": "r²SCAN+rVV10", "starting_structure": "a measured one from the Crystallography Open Database"}, "values": {"mean_charges_e": {"C": 0.67, "H": 0.29, "O": -1.19, "N": -1.32, "S": 0.01, "F": -0.81}, "charges_of_unlike_sites_e": {"C1": 0.08, "C2": 2.0, "C3": -0.1, "C4": 0.43, "C5": 1.18, "C6": 0.86, "C7": 0.37, "C8": 0.55, "H1": 0.12, "H2": 0.1, "H3": 0.08, "H4": 0.18, "H5": 0.58, "H6": 0.64, "H7": 0.52, "H8": 0.04, "H9": 0.12, "H10": 0.04, "H11": 0.5, "H12": 0.1, "H13": 0.74, "O1": -1.26, "O2": -1.2, "O3": -1.11, "N1": -1.29, "N2": -1.36, "N3": -1.31}, "mean_basin_volumes_Å3": {"C": 7.4, "H": 4.1, "O": 15.2, "N": 13.0, "S": 26.3, "F": 17.1}}, "ground_state": {"method": "r²SCAN+rVV10", "program": "our DFT code", "energy_above_hull_meV_per_atom": 203, "magnetic_order": "none"}, "run_times": {"this_property": ["Our DFT code, r²SCAN+rVV10 single point with Bader charges (60 atoms, 84 k-points): 42 s on 16 vCPUs (AMD EPYC)."]}}